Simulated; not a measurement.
{"formula": "Fe2CoSi", "space_group": "F-43m", "property": "an error bar on a formation energy", "method": {"name": "BEEF-vdW's ensemble, starting from the crystal as relaxed in r²SCAN", "program": "VASP 6.6.1", "settings": {"compare": "elements"}, "run_in": "BEEF-vdW", "as_run": ["Energies in BEEF-vdW, by VASP. Each spread is one standard deviation over its ensemble of functionals, with the structures and densities held.", "The crystal was relaxed again in BEEF-vdW, from its ground state's magnetic order, and its volume grew by 3.0%."], "by_quantity": ["formation energy: BEEF-vdW, with its ensemble's spread"], "in_general": "The crystal, its elements and competing phases are relaxed in BEEF-vdW, which has an ensemble of variants (Wellendorff et al., 2012). All variants are GGAs with the same dispersion, so their spread misses shared errors. Of our 124 nonmagnetic compounds, 65% had a measured enthalpy within one spread. BEEF-vdW's formation enthalpies averaged 0.18 eV per atom too shallow for insulators, 0.12 for carbides, nitrides and borides, and about right for intermetallics. VASP gives the energies, their parts, forces and stresses, and ASE makes the ensemble's members from the parts. Our own scripts step the structures to their minima, take differences between phases, and work out the members' spread and shares."}, "notes": ["Energies in BEEF-vdW, by VASP. Each spread is one standard deviation over its ensemble of functionals, with the structures and densities held.", "It wasn't set against any competing phase.", "All the ensemble's functionals are GGAs, so its spread leaves out what a U or exact exchange would do to d or f electrons with moments. Our 124 test compounds had no moments."], "values": {"formation_energy_in_BEEF-vdW_in_eV_per_atom": -0.341, "spread_of_the_formation_energy_over_BEEF-vdW's_ensemble_in_eV_per_atom": 0.113}, "structure": {"cell": {"a": 5.566}, "sites": [["Fe", "4a", 0, 0, 0], ["Fe", "4c", 0.25, 0.25, 0.25], ["Co", "4b", 0.5, 0.5, 0.5], ["Si", "4d", 0.75, 0.75, 0.75]], "relaxed_in": "r²SCAN", "starting_structure": "a calculated one from the Materials Project"}, "notes_on_the_results": {"notes": ["The crystal was relaxed again in BEEF-vdW, from its ground state's magnetic order, and its volume grew by 3.0%.", "Formation energy: −0.341 eV per atom, with a spread of 0.113, from ferromagnetic bcc Fe (space group Im-3m), ferromagnetic hcp Co (space group P6_3/mmc) and Si (space group Fd-3m)."], "on_the_method": {"uncertainty_of_the_calculation": {"formation energy": "0.11 eV per atom"}}}, "run_times": {"this_calculation": ["VASP, BEEF-vdW single point (4 atoms, 5×5×5 k-mesh, spin-polarised, light settings): 27 s on 16 vCPUs (AMD EPYC).", "The learned potential PET-OMat, finite-difference Hessian to precondition DFT's relaxation, 2 runs (4 atoms): 8 s each on 4 vCPUs (Intel Xeon).", "VASP, BEEF-vdW relaxation, 2 runs (4 atoms, spin-polarised, 3 steps): 86 s (432 k-points) and 4.8 min (14×14×14 k-mesh) on 16 vCPUs.", "VASP, BEEF-vdW single point with its error ensemble, 4 runs: from 25 s (2 atoms, 8×8×8 k-mesh) to 99 s (4 atoms, 14×14×14 k-mesh, spin-polarised) on 16 vCPUs (AMD EPYC), summing to 3.7 min.", "Together these used 2.8 vCPU-hours."]}}